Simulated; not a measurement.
{"subject": "a clean grain boundary", "material": "MgO (rock salt)", "boundary": "Σ99 (771)[1-10] symmetric tilt boundary", "method": "Plane-wave PAW DFT in our DFT code, at 0 K, without vibrations or spin–orbit coupling. The cell is a periodic bicrystal of 146 atoms, with two equivalent boundaries about 15 Å apart. r²SCAN relaxed its atoms (to 0.01 eV/Å, from a shaken start in place of the program's test for saddles) and its third vector, with the other two held at r²SCAN's bulk lattice. The boundary's energy is the bicrystal's excess over the perfect crystal, on the same k-points in the plane. The work of separation is the energy to part one boundary into two faces in 2 times its repeat (as those in its own had no gap), so it has no plastic work and no larger reconstruction. The faces are as the cut leaves them, and may keep part of the boundary. r²SCAN relaxed the faces on a coarser mesh, and their energy is on one as fine as the bicrystal's. The values in HSE06 and PBEsol are single points on r²SCAN's structures, scaled evenly to each method's own bulk volume. The bicrystal's mesh has 11 k-points (7 in HSE06), a Gaussian smearing of 0.01 eV is extrapolated to none, and the smooth cutoff's middle is 540 eV in r²SCAN, 510 eV in HSE06 and 510 eV in PBEsol. The search for lower electronic states was on for these energies.", "search": "Potentials only proposed the structures. 495 trials, many with annealing, varied the grains' slide and the boundary's number of atoms, in one coincidence cell alone, at the crystal's own composition. Most ran on the learned potential NEP89, and the learned potential PET-MAD ranked the best. The first two searches, which were independent, ended on the same energy. r²SCAN relaxed 5 candidates, and this is the lowest that ended soundly, or the simplest within 0.003 J/m² plus 0.7% of it. The cut is the weakest that the potential found among 150 flat and wavy ones, with the two weakest compared in r²SCAN.", "lab_check": "Too few measurements could be compared to pass or fail our energies of oxides' boundaries. The mean error of r²SCAN was 0.83 J/m² for 2 loosely measured polycrystals, MgO and Al₂O₃ (45% of their size). Two or three ordered boundaries stood for each.", "our_tests": "These are of samples from all our crystals. Of 62 boundaries searched again, about three times as long and from other seeds, 4 fell by 3 to 5% in energy and no other by over 1%. In 30, grains 1.7 times as thick changed the energy by 1.3% on average (at most 6.5%), and the excess volume by 0.03 Å (10% of its mean). Relaxing 13 again, with no symmetry and the program's own tolerances and test for saddles, left 12 within 0.5%, while one grain of the other transformed. On six, VASP's r²SCAN was within 3% of our DFT code's in the work of separation, and in the energy within 4%, or 0.003 J/m² for a twin of 0.02.", "doubts": ["Its work of separation is an upper bound, as a larger repeat or a further search may find a weaker cut.", "Some of these results are doubtful; see the notes after them."], "geometry": {"relation": "The upper grain is the lower one turned by 180° about the boundary's normal.", "disorientation_deg": 11.5, "lower_grain's_directions": {"x": "[1-10]", "y": "[1 1 -14]"}, "r²SCAN_lattice_constants_A": [4.204, 4.204, 4.204], "in_series": ["symmetric tilt about [1-10], at 168.5° (the tilt angle, which is 0° on (001))"]}, "boundary_energy_J_m2": {"r²SCAN": 1.755, "HSE06": 1.735, "PBEsol": 1.63}, "work_of_separation_J_m2": {"r²SCAN": 2.26, "HSE06": 2.01, "PBEsol": 2.14}, "agreement": "The methods agree on the sign of the boundary's energy, and span 7% of r²SCAN's value. The methods agree on the sign of the work of separation, and span 11% of r²SCAN's value.", "r²SCAN_plain_faces": {"about": "r²SCAN relaxed the perfect crystal's slab, 14 Å thick or more and in its smallest repeat, at the flat cut on this plane that the potential found weakest. Where the grains' planes differ, it's the mean of their two slabs. Those faces may be polar, and then lie far above the reconstructed ones that a real crystal would have. The work to those faces is the work of that cleaving less the boundary's energy.", "work_of_cleaving_the_perfect_crystal_J_m2": 5.71, "work_of_separation_to_those_faces_J_m2": 3.95}, "r²SCAN_form": {"about": "A bond joins unlike atoms within 2.63 Å, so any between like atoms go uncounted. An atom is disturbed if its nearest shells, of twelve or more atoms, lie, as a root mean square, over a tenth of the shortest bond from their places in either grain. A hole's radius is the distance from its middle to the nearest nucleus. Counts are for one boundary.", "excess_volume_A3_per_A2": 0.07, "repeat_in_coincidence_cells": 1, "repeat's_area_A2": 44.0, "the_boundary's_plane_is": "no mirror or glide plane", "disturbed_atoms_per_nm2": 40.9, "net_bonds_missing_per_nm2": 4.5, "bonds_cut_in_separation_per_nm2": 33.0, "shortest_distances_A": {"bicrystal": {"Mg–Mg": 2.52, "Mg–O": 1.95, "O–O": 2.57}, "bulk": {"Mg–Mg": 2.97, "Mg–O": 2.1, "O–O": 2.97}}, "roomiest_hole's_radius_A": {"bicrystal": 1.82, "bulk": 1.82}}, "r²SCAN_sites": {"about": "The 12 most disturbed of the boundary's unlike sites, and then the bulk's.", "columns": ["element", "height_over_the_boundary_A", "in_each_repeat", "bonds", "shortest_bond_A", "mean_bond_A", "voronoi_volume_A3", "bader_charge_e"], "rows": [["O", 0.29, 1, 5, 1.95, 1.96, 8.8, -1.72], ["Mg", -0.97, 1, 5, 1.95, 1.98, 8.9, 1.72], ["O", 0.36, 1, 5, 2.06, 2.24, 11.3, -1.73], ["Mg", 1.54, 1, 5, 1.95, 2.0, 8.9, 1.73], ["Mg", -1.37, 1, 6, 2.05, 2.24, 10.9, 1.74], ["O", -2.25, 1, 6, 1.99, 2.1, 9.0, -1.74], ["Mg", 2.09, 1, 6, 2.05, 2.22, 10.6, 1.74], ["O", 2.85, 1, 6, 2.0, 2.09, 9.0, -1.74], ["Mg", 0.34, 1, 6, 2.06, 2.15, 9.9, 1.74], ["Mg", -3.59, 1, 6, 2.01, 2.09, 9.0, 1.74], ["Mg", 0.31, 1, 6, 1.98, 2.04, 8.5, 1.73], ["O", -3.02, 1, 6, 2.06, 2.17, 10.0, -1.74], ["Mg", "bulk", null, 6, 2.1, 2.1, 9.3, 1.74], ["O", "bulk", null, 6, 2.1, 2.1, 9.3, -1.74]]}, "band_edges_eV": {"about": "The bicrystal's levels are of its sampled k-points alone, which can miss their extremes by tenths of an eV, and a level within about 0.05 eV of an edge can't be told from it. The grains' edges are the perfect crystal's, aligned by the potentials at the atoms in their middles, and where the grains differ, the edge nearer to midgap is taken, and their offset alone narrows the cell's gap. A level beyond its edge, or a gap wider than the crystal's, comes from that sampling or the thin grains, and means only that no level was found in the gap there.", "r²SCAN": {"gap": 4.67, "the_perfect_crystal's_gap": 5.69, "highest_filled_level_over_the_valence_edge": 0.53, "lowest_empty_level_over_the_conduction_edge": -0.48}, "HSE06": {"gap": 5.53, "the_perfect_crystal's_gap": 6.55, "highest_filled_level_over_the_valence_edge": 0.51, "lowest_empty_level_over_the_conduction_edge": -0.5}, "PBEsol": {"gap": 3.69, "the_perfect_crystal's_gap": 4.62, "highest_filled_level_over_the_valence_edge": 0.51, "lowest_empty_level_over_the_conduction_edge": -0.4}}, "r²SCAN_other_forms": [{"repeat_in_coincidence_cells": 1, "boundary_energy_J_m2": 1.936, "excess_volume_A3_per_A2": 0.35}, {"repeat_in_coincidence_cells": 1, "boundary_energy_J_m2": 1.969, "excess_volume_A3_per_A2": 0.2}], "r²SCAN_structure": {"about": "The relaxed bicrystal, in Cartesian Å. One boundary lies at z = 15.49, and the other at about 4.", "cell": [[2.973, 0.0, 0.0], [-1.486, 14.788, 0.0], [0.0, 3.457, 30.976]], "atoms": ["O 0.00 10.44 0.06", "Mg 0.00 12.48 0.26", "O 0.00 14.53 0.39", "Mg 1.49 1.81 0.48", "O 1.49 3.88 0.55", "Mg 1.49 5.98 0.67", "O 1.49 8.19 0.94", "Mg 1.49 10.32 1.70", "O 1.49 12.36 1.84", "Mg 1.49 14.43 1.93", "O 0.00 1.71 1.98", "Mg 0.00 3.76 2.01", "O 0.00 5.81 2.06", "Mg 0.00 7.87 2.24", "O 0.00 10.23 3.42", "Mg 0.00 12.29 3.45", "O 0.00 14.39 3.47", "Mg 1.49 5.72 3.48", "Mg 1.49 1.67 3.48", "O 1.49 3.71 3.49", "O 1.49 7.70 3.50", "Mg 0.00 7.77 4.76", "O 0.00 5.76 4.92", "Mg 0.00 3.73 4.97", "O 0.00 1.69 5.00", "Mg 1.49 14.42 5.02", "O 1.49 12.34 5.06", "Mg 1.49 10.29 5.16", "O 1.49 8.09 6.04", "Mg 1.49 5.89 6.31", "O 1.49 3.83 6.45", "Mg 1.49 1.77 6.51", "O 0.00 14.51 6.56", "Mg 0.00 12.45 6.65", "O 0.00 10.40 6.81", "Mg 0.00 8.30 7.38", "O 0.00 6.08 7.70", "Mg 0.00 3.96 7.91", "O 0.00 1.90 8.02", "Mg 1.49 14.64 8.10", "O 1.49 12.60 8.21", "Mg 1.49 10.55 8.37", "O 1.49 8.43 8.78", "Mg 1.49 6.22 9.10", "O 1.49 4.11 9.40", "Mg 1.49 2.04 9.54", "O 0.00 14.79 9.64", "Mg 0.00 12.75 9.74", "O 0.00 10.68 9.88", "Mg 0.00 8.57 10.18", "O 0.00 6.36 10.50", "Mg 0.00 4.24 10.91", "O 0.00 2.19 11.07", "Mg 1.49 14.94 11.17", "O 1.49 12.89 11.25", "Mg 1.49 10.83 11.36", "O 1.49 8.71 11.58", "Mg 1.49 6.49 11.90", "O 1.49 4.39 12.46", "Mg 1.49 2.34 12.63", "O 0.00 15.07 12.71", "Mg 0.00 13.02 12.76", "O 0.00 10.96 12.83", "Mg 0.00 8.89 12.96", "O 0.00 6.70 13.23", "Mg 0.00 4.50 14.11", "O 0.00 2.45 14.21", "Mg 1.49 15.16 14.26", "O 1.49 13.10 14.28", "Mg 1.49 11.06 14.30", "O 1.49 9.03 14.36", "Mg 1.49 7.02 14.51", "O 0.00 7.09 15.78", "O 0.00 11.08 15.79", "Mg 0.00 13.12 15.79", "Mg 0.00 9.07 15.79", "O 0.00 15.19 15.80", "Mg 1.49 2.49 15.83", "O 1.49 4.56 15.85", "Mg 1.49 6.92 17.03", "O 1.49 8.98 17.22", "Mg 1.49 11.03 17.26", "O 1.49 13.08 17.30", "Mg 1.49 15.15 17.35", "O 0.00 2.43 17.43", "Mg 0.00 4.47 17.58", "O 0.00 6.60 18.34", "Mg 0.00 8.81 18.60", "O 0.00 10.91 18.72", "Mg 0.00 12.98 18.80", "O 0.00 15.05 18.89", "Mg 1.49 2.31 19.02", "O 1.49 4.35 19.22", "Mg 1.49 6.42 19.71", "O 1.49 8.60 19.99", "Mg 1.49 10.75 20.16", "O 1.49 12.85 20.29", "Mg 1.49 14.91 20.42", "O 1.49 16.96 20.57", "Mg 0.00 4.20 20.78", "O 0.00 6.29 21.15", "Mg 0.00 8.44 21.41", "O 0.00 10.58 21.60", "Mg 0.00 12.69 21.77", "O 0.00 14.76 21.93", "Mg 0.00 16.81 22.10", "O 1.49 4.08 22.31", "Mg 1.49 6.15 22.60", "O 1.49 8.28 22.85", "Mg 1.49 10.42 23.05", "O 1.49 12.53 23.24", "Mg 1.49 14.61 23.43", "O 1.49 16.67 23.62", "Mg 0.00 3.93 23.82", "O 0.00 6.02 24.07", "Mg 0.00 8.13 24.29", "O 0.00 10.26 24.50", "Mg 0.00 12.38 24.71", "O 0.00 14.45 24.93", "Mg 0.00 16.52 25.13", "O 1.49 3.79 25.32", "Mg 1.49 5.87 25.54", "O 1.49 7.98 25.75", "Mg 1.49 10.11 25.96", "O 1.49 12.23 26.19", "Mg 1.49 14.31 26.43", "O 1.49 16.37 26.63", "Mg 0.00 3.64 26.82", "O 0.00 5.72 27.01", "Mg 0.00 7.82 27.20", "O 0.00 9.96 27.41", "Mg 0.00 12.09 27.65", "O 0.00 14.17 27.94", "Mg 0.00 16.22 28.15", "O 1.49 3.48 28.32", "Mg 1.49 5.55 28.49", "O 1.49 7.66 28.65", "Mg 1.49 9.81 28.84", "O 1.49 11.95 29.11", "Mg 1.49 14.04 29.48", "O 1.49 16.08 29.68", "Mg 0.00 3.33 29.84", "O 0.00 5.40 29.96", "Mg 0.00 7.49 30.09", "O 0.00 9.64 30.26", "Mg 0.00 11.83 30.54"]}, "notes_on_the_results": {"doubts": ["Few or none of the search's random starts led straight to this form, so a lower one may well exist.", "A lower candidate was set aside, since its grains had distorted to their middles or its relaxation hadn't ended.", "With all its atoms free, the cleaved cell's thin grains or its second boundary changed, and r²SCAN's work of separation was 1.17 J/m². So the half of it around that boundary was held, which can leave the work a few per cent high.", "On the final mesh the cleaved cell has a force of 0.4 eV/Å left, counting its held atoms.", "The grains are distorted even in their middles (an atom's neighbours lie up to 0.16 Å from their places), so the two boundaries interact. ", "Its other forms may differ from it only in their grains' thickness.", "Its faces are lower in a repeat twice as long, in which polar ones can be neutral, and the work is to those. "]}, "run_times": ["search for the boundary's low forms, on the learned potential NEP89 (in LAMMPS) and the learned potential PET-MAD, 2 runs: 516 to 588 s each on 16 vCPUs (AMD EPYC).", "r²SCAN relaxation of the bulk, in our DFT code (2 atoms): 5 s on 16 vCPUs (AMD EPYC).", "r²SCAN relaxation of one form of the boundary, with single points of it and of the perfect crystal, in our DFT code, 5 runs (140 to 146 atoms): 80 to 233 s each on 16 vCPUs (AMD EPYC, Intel Xeon).", "r²SCAN single points of the bicrystal and the perfect crystal, in our DFT code (146 atoms): 684 s on 16 vCPUs (Intel Xeon).", "search for the weakest cut, on the learned potential PET-MAD, 4 runs (146 to 292 atoms): 138 to 565 s each on 16 vCPUs (AMD EPYC).", "r²SCAN relaxation and single point of the cleaved cell, in our DFT code, 2 runs (146 atoms): 2,832 to 8,254 s each on 32 vCPUs (AMD EPYC, Intel Xeon).", "r²SCAN relaxation and single point of the cleaved cell, in our DFT code, 5 runs (68 to 292 atoms): 30 to 108 s each on one H100.", "HSE06 relaxation of the bulk, in our DFT code (2 atoms): 25 s on 16 vCPUs (AMD EPYC).", "HSE06 single points of the bicrystal and the perfect crystal, in our DFT code (146 atoms): 66 s on one H100.", "HSE06 single point of the cleaved cell, in our DFT code (292 atoms): 108 s on one H100.", "PBEsol relaxation of the bulk, in our DFT code (2 atoms): 5 s on 16 vCPUs (AMD EPYC).", "PBEsol single points of the bicrystal and the perfect crystal, in our DFT code (146 atoms): 20 s on one H100.", "PBEsol single point of the cleaved cell, in our DFT code (292 atoms): 15 s on one H100.", "r²SCAN single points of the bicrystal and the perfect crystal, in our DFT code, 2 runs (142 atoms): 14 to 19 s each on one H100.", "search for the perfect crystal's weakest flat cut, on the learned potential PET-MAD (68 atoms): 37 s on 8 vCPUs (AMD EPYC)."]}